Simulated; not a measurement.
{"defect": "N in place of O", "place": "2.1 Å from the electrode's outer plane at interface 1", "stack": "monoclinic HfO₂(010) between TiN(001) electrodes with 3.7 more O per nm²", "series": ["N in place of O, in a stack of monoclinic HfO₂(010) between TiN(001) electrodes with 3.7 more O per nm², by its depth", "Impurities in place of O at interface 1, in a stack of monoclinic HfO₂(010) between TiN(001) electrodes with 3.7 more O per nm², by the element", "N in place of O at the interface, for monoclinic HfO₂ between electrodes, by the electrode"], "model": "The clean cell has 296 atoms and an area of 107 Å², with sides of 10.6 and 10.7 Å. It repeats the electrode and the oxide with no vacuum, so it's a shorted capacitor with two interfaces, whose outer planes of metal are 21.8 Å apart. The electrode is 5 atomic planes of rock-salt TiN(001). It's strained by +2.5% and −3.0% in the plane, to fit the oxide, which has r²SCAN's lattice. The oxide has 4 O atoms beyond its formula for each interface. From interface 1 to 2, its planes of 8 cations have 12, 16, 16, 16, 16, 16, 16 and 12 O atoms before, between and after them. The learned potential PET-MAD annealed its faces from 2200 K, with springs that kept the electrode whole and the layers from mixing. r²SCAN took the lowest of 3 such stacks, tried 14 local disturbances on it (none of the last round lowered it by over 0.06 eV), and relaxed its atoms and period. It is one model, and a real interface has many structures. ", "method": "Plane-wave PAW DFT, with waves that fade out about a cutoff of 510 eV and end at 561, a shifted 2×2×1 k-mesh and 0.2 eV of Gaussian smearing, extrapolated to none. The meta-GGA r²SCAN relaxed all the atoms. The screened hybrid HSE06, the meta-GGA LAK and the GGA PBEsol are single points on its structures. Each functional's last run had a search for lower electronic states, and a free spin unless a note says otherwise. A hybrid gives the oxide the widest gap of these, and is the least suited to the metal. The learned potential PET-MAD relaxed 15 starts at this site. r²SCAN relaxed 3 of the resulting forms. Before r²SCAN's lowest form was chosen, another learned potential relaxed 64 distortions of the best so far, and r²SCAN relaxed 1 of the new forms that it gave. The lattice is the clean stack's. Every formation energy includes r²SCAN's step to a 4×4×1 mesh, which is −0.02 eV. The oxide's band edges are its bulk's in the same functional, lined up by the potential at its inner atoms. The cell is neutral, so any charge on the defect comes from the electrodes, whose Fermi level sets it. Every value is for this cell's 9.4 × 10¹³ defects per cm², with no correction to a lone defect. Inside the oxide that density favours smaller charges, lowers a positive defect's levels and raises a negative one's. No value has vibrations or temperature.", "known_errors": "Against 10 measured barriers for electrons, in stacks with stoichiometric interfaces, HSE06 was 1.34 eV off on average (42% of their size), mostly too low. That failed our check, as it did no better between like cases than predicting no change. Against 8 measured barriers for electrons, in stacks with oxidised interfaces, HSE06 was 0.80 eV off on average (25% of their size), mostly too low. That failed our check, as it did no better between like cases than predicting no change. A defect's shift of the barrier had the measured sign in 9 of 9 cases in HSE06, as a median over sites, though 7 of those medians were under 0.1 eV. No formation energy or size of a shift was checked. Where this model's barriers differ from a real gate's, a defect inside the oxide can take another charge there, and its energy differs by about its charge times that. In r²SCAN, doubling the cell's area (at one k-point) lowered the formation energies of charged defects inside the oxide by 0.07 to 0.21 eV in HfO₂ (four cases, averaging 3.5% of their mean size) and by 0.4 to 0.5 eV in SiO₂ (three, 23%). It moved two in amorphous Al₂O₃ by −0.1 and +0.7 eV, the second of which had rebuilt the small cell's glass, and two at an interface by up to 0.06 eV. A harder search, from other random starts, agreed within 0.02 eV in 22 of 23 sampled cases, and lowered one O vacancy in a glass by 1.4 eV (23%). Both used only PET-MAD. Further starts from another learned potential lowered 5 of 50 cases by over 0.1 eV, by a median of 0.4 eV (19%) and up to 4.8, and the method says whether this case had those. No search annealed, so a lower form can still be missed, above all in a glass.", "conventions": "A formation energy exchanges atoms with N₂ molecules and O₂ molecules. Edges and peaks count from the Fermi level, and the near atoms' places from the defect, with z rising through the oxide from interface 1 to 2. The barrier runs from the Fermi level to the oxide's conduction edge. The bands' shift fades towards a far electrode because the two are shorted. The barrier's shift follows that of the bands back to the nearer interface, and a positive one raises the electrode's effective work function. A peak is one in the density of Kohn–Sham states on the oxide's atoms near the defect, between −5 and +2.8 eV, and isn't a charge transition level. An orbital of both spins that lay wholly on those atoms would count as two states.", "the_site_in_the_clean_stack_in_r²SCAN": [{"atom": "O126", "bonds_angstrom": ["Ti 2.00", "Hf 2.12", "Hf 2.17"], "bader_charge": -1.35}], "formation_energy_eV": {"HSE06": 3.23, "LAK": 3.38, "r²SCAN": 3.37, "PBEsol": 3.36}, "electron_barrier_of_the_clean_interface_eV": {"HSE06": 1.96, "LAK": 1.81, "r²SCAN": 1.71, "PBEsol": 1.47}, "shift_of_that_barrier_eV": {"HSE06": 0.11, "LAK": 0.1, "r²SCAN": 0.09, "PBEsol": 0.08}, "agreement_of_the_functionals": {"formation_energy": "the same sign in all, with a spread of 0.15 eV, or 4% of its mean size", "shift_of_the_barrier": "the same sign in all, with a spread of 0.03 eV, or 32% of its mean size"}, "relaxed_structure": {"r²SCAN": {"bonds_angstrom": {"N297": {"Ti115": 1.84, "Hf131": 2.18, "Hf134": 2.19, "Hf130": 2.63}}, "largest_move_of_a_host_atom_angstrom": {"within 5 Å": 0.22, "beyond": 0.05}, "near_atoms_angstrom": {"N297": [0.0, 0.0, 0.0], "Ti115": [0.13, 0.01, -1.84], "Hf131": [0.49, -1.94, 0.85], "Hf134": [-1.88, 0.46, 1.03], "Hf130": [0.63, 2.45, 0.73], "O147": [-0.75, -0.96, 2.37], "O138": [-0.46, 1.56, 2.21], "O292": [-1.36, 2.4, -0.03], "O289": [2.39, 1.63, -0.09], "N117": [-1.9, 0.47, -2.18], "O122": [-2.56, -1.45, -0.01], "N98": [-0.16, -2.0, -2.19], "O143": [1.93, -0.87, 2.19], "N116": [0.48, 2.17, -2.1], "N97": [2.22, -0.36, -2.19], "O121": [2.09, -2.42, -0.16], "Ti110": [-2.31, -1.64, -1.9]}}}, "other_minima_without_the_electronic_search": {"r²SCAN": [{"eV_higher": 0.39, "bonded_to": "two Hf and one Ti"}]}, "electrons": {"HSE06": {"oxide_edges_nearest_the_defect_in_the_clean_stack_eV": {"valence": -3.72, "conduction": 1.96}, "those_edges_as_the_layer_of_defects_shifts_them_eV": {"valence": -3.64, "conduction": 2.04}, "peaks_that_it_adds_in_that_gap": "none found", "bader_electrons_gained_by_the_electrode": -0.27, "bader_charges": {"N297": -1.67, "Ti115": 2.06, "Hf131": 2.73, "Hf134": 2.75, "Hf130": 2.74}, "their_changes_from_the_clean_stack": {"Ti115": -0.02, "Hf131": -0.03, "Hf134": -0.04, "Hf130": -0.01}, "spin_on_the_near_atoms_muB": 0.0, "shift_of_the_oxide's_bands_eV_by_distance_from_that_interface": {"5 Å": 0.08, "8 Å": 0.07, "11 Å": 0.05, "14 Å": 0.03, "18 Å": 0.01}}, "LAK": {"oxide_edges_nearest_the_defect_in_the_clean_stack_eV": {"valence": -2.99, "conduction": 1.81}, "those_edges_as_the_layer_of_defects_shifts_them_eV": {"valence": -2.93, "conduction": 1.87}, "peaks_that_it_adds_in_that_gap": "none found", "bader_electrons_gained_by_the_electrode": -0.27, "bader_charges": {"N297": -1.68, "Ti115": 2.07, "Hf131": 2.73, "Hf134": 2.76, "Hf130": 2.73}, "their_changes_from_the_clean_stack": {"Ti115": -0.02, "Hf131": -0.03, "Hf134": -0.04, "Hf130": -0.01}, "spin_on_the_near_atoms_muB": 0.0, "shift_of_the_oxide's_bands_eV_by_distance_from_that_interface": {"5 Å": 0.06, "8 Å": 0.06, "11 Å": 0.04, "14 Å": 0.02, "18 Å": 0.0}}, "r²SCAN": {"oxide_edges_nearest_the_defect_in_the_clean_stack_eV": {"valence": -2.87, "conduction": 1.71}, "those_edges_as_the_layer_of_defects_shifts_them_eV": {"valence": -2.81, "conduction": 1.77}, "peaks_that_it_adds_in_that_gap": "none found", "bader_electrons_gained_by_the_electrode": -0.25, "bader_charges": {"N297": -1.63, "Ti115": 2.01, "Hf131": 2.68, "Hf134": 2.7, "Hf130": 2.69}, "their_changes_from_the_clean_stack": {"Ti115": -0.02, "Hf131": -0.03, "Hf134": -0.04, "Hf130": -0.01}, "spin_on_the_near_atoms_muB": 0.0, "shift_of_the_oxide's_bands_eV_by_distance_from_that_interface": {"5 Å": 0.06, "8 Å": 0.05, "11 Å": 0.04, "14 Å": 0.02, "18 Å": 0.0}}, "PBEsol": {"oxide_edges_nearest_the_defect_in_the_clean_stack_eV": {"valence": -2.5, "conduction": 1.47}, "those_edges_as_the_layer_of_defects_shifts_them_eV": {"valence": -2.46, "conduction": 1.52}, "peaks_that_it_adds_in_that_gap": "none found", "bader_electrons_gained_by_the_electrode": -0.22, "bader_charges": {"N297": -1.54, "Ti115": 1.9, "Hf131": 2.57, "Hf134": 2.59, "Hf130": 2.57}, "their_changes_from_the_clean_stack": {"Ti115": -0.02, "Hf131": -0.04, "Hf134": -0.04, "Hf130": -0.01}, "spin_on_the_near_atoms_muB": 0.0, "shift_of_the_oxide's_bands_eV_by_distance_from_that_interface": {"5 Å": 0.05, "8 Å": 0.04, "11 Å": 0.03, "14 Å": 0.01, "18 Å": 0.0}}}, "run_times": ["search of the defect's forms with the learned potential PET-MAD (296 atoms): 171 s on 16 vCPUs (AMD EPYC).", "relaxation with r²SCAN, 5 runs (296 atoms): 136 to 631 s each on 16 vCPUs (AMD EPYC).", "single point with r²SCAN, 4 runs (296 atoms): 256 to 1,175 s each on 32 vCPUs (AMD EPYC).", "relaxations with a learned potential, and not DFT (296 atoms): 16 s on one shared H100.", "single point with HSE06 (296 atoms): 221 s on one H100.", "single point with HSE06 (296 atoms): 230 s on one H200.", "single point with LAK, 2 runs (296 atoms): 731 to 1,057 s each on 32 vCPUs (AMD EPYC).", "single point with PBEsol, 2 runs (296 atoms): 474 to 570 s each on 32 vCPUs (AMD EPYC)."]}